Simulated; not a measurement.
{"formula": "Mg2Ag5Zn", "space_group": "Pbam", "property": "plasma frequency and Fermi velocity", "method": {"name": "r²SCAN", "program": "The DFT code and BoltzTraP2 26.3.1", "known_error": "In our tests on 28 metals, its plasma frequencies missed the measured ones by 13% in the median and were mostly too high, most of all in the magnets Fe and FeSn, at 1.7 and 2.6 times the measured."}, "notes": ["BoltzTraP2 interpolated the bands from 6128 irreducible k-points. The sums over the Fermi surface are at 300 K, without spin–orbit coupling. The plasma frequency is Drude's, unscreened. All electrons are taken to have one mean free path λ, which isn't calculated. Correlations that make electrons heavier are left out."], "structure": {"cell": {"a": 5.751, "b": 11.449, "c": 4.152}, "sites": [["Mg", "4g", 0.2201, 0.1304, 0], ["Ag", "2b", 0, 0, 0.5], ["Ag", "4g", 0.2192, 0.3838, 0], ["Ag", "4h", 0.032, 0.7453, 0.5], ["Zn", "2d", 0, 0.5, 0.5]], "relaxed_in": "r²SCAN", "starting_structure": "a calculated one from the Alexandria database"}, "values": {"plasma_frequency_eV": 7.87, "rms_fermi_velocity_1e5_m_per_s": 12.3, "resistivity_times_mean_free_path_1e-16_ohm_m2": 10.2, "lowest_plasma_frequency_eV": 7.68, "highest_plasma_frequency_eV": 8.2, "resistivity_times_mean_free_path_along_best_axis_1e-16_ohm_m2": 9.44, "resistivity_times_mean_free_path_along_worst_axis_1e-16_ohm_m2": 10.6}, "ground_state": {"method": "r²SCAN", "program": "dft", "energy_above_hull_meV_per_atom": 11, "magnetic_order": "none"}, "notes_on_the_results": {"notes": ["The plasma frequency is 8.20 eV along c, 7.72 along b and 7.68 along a, with a root mean square of 7.87. On their own k-mesh, these sums have 0.27 states per eV and atom at the Fermi level.", "The resistivity times λ is 9.44 × 10⁻¹⁶ Ω m² along c, 10.5 along a and 10.6 along b, with a harmonic mean of 10.2."]}, "run_times": {"this_property": ["r²SCAN single point with band energies, 20 runs (16 atoms, 180 k-points): from 25 s (bands at 138 k-points) to 71 s (bands at 320 k-points) on 16 vCPUs, summing to 15 min.", "BoltzTraP2, band interpolation and Boltzmann transport, 5 runs (16 atoms, 8 bands): from 15 s (64 irreducible k-points) to 43 s (2,304 irreducible k-points) on 4 vCPUs (AMD EPYC), summing to 1.9 min.", "BoltzTraP2, band interpolation and Boltzmann transport (16 atoms, 8 bands, 6,128 irreducible k-points): 2.6 min on 32 vCPUs (AMD EPYC).", "Together these used 5.4 vCPU-hours."]}}